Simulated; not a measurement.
{"formula": "Y2CoNi3Si4", "space_group": "P-4m2", "property": "magnetic moments under pressure", "method": {"name": "r²SCAN, from cells of slightly less and more volume with the shape and atoms relaxed, at 0 K", "program": "dft", "known_error": "In our tests of r²SCAN on three strongly magnetic metals, the net moment's fall with pressure was within 12% of the measured one in two of them, but three times too small in YFe₂, and in 29 crystals whose d ln m/d ln V was 1 or more, another meta-GGA found no magnetic order in half, and typically differed by a factor of two in the rest."}, "notes": ["The remaining notes are on the crystal's structure and ground state.", "r²SCAN puts the magnetic metals Cr, Fe and Co too low in energy beside many of their compounds, so one that has been made can seem unstable, most of all where that element is among its competing phases.", "r²SCAN can give a metal moments that are too large, or that the real one lacks, and can choose the wrong order."], "caution": "The crystal's structure or ground state is in some doubt; see the notes after the results.", "structure": {"cell": {"a": 3.922, "c": 9.518}, "sites": [["Y", "2g", 0, 0.5, 0.251], ["Co", "1a", 0, 0, 0], ["Ni", "1b", 0.5, 0.5, 0], ["Ni", "2g", 0, 0.5, 0.6263], ["Si", "1c", 0.5, 0.5, 0.5], ["Si", "1d", 0, 0, 0.5], ["Si", "2g", 0, 0.5, 0.8716]], "relaxed_in": "r²SCAN", "starting_structure": "a calculated one from the Alexandria database"}, "values": {"log_moment_slope_with_log_volume": 2.36, "hydrostatic_bulk_modulus_GPa": 147}, "ground_state": {"method": "r²SCAN", "program": "dft", "energy_above_hull_meV_per_atom": 7, "magnetic_order": "antiferromagnetic", "kind_of_order_is_decided_in_this_method": false}, "notes_on_the_results": {"notes": ["With 2% less and more volume (steps of 0.02 in ln V), and the shape and atoms relaxed, in the same magnetic order, the pressure changes by +3.07 and −2.81 GPa, which is a bulk modulus of 147 GPa. Each 1% of volume changes a by 0.35% and c by 0.30%.", "The integral of the spin density's size, which is 0.16 μB per atom, changes by −4.81% when squeezed and by +4.63% when stretched, so d ln m/d ln V is 2.36.", "The remaining notes are on the crystal's structure and ground state.", "The magnetic order is undecided, since the lowest states are too close to rank with confidence."]}, "run_times": {"this_property": ["r²SCAN relaxation in a fixed cell, 5 runs (20 atoms, 294 k-points, spin-polarised): from 48 s (2 steps) to 76 s (3 steps) on 16 vCPUs (AMD EPYC), summing to 5.3 min."]}}